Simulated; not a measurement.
{"formula": "Cs2PaW3O12", "space_group": "R-3m", "property": "electric field gradients and quadrupole couplings", "method": {"name": "r²SCAN", "program": "dft", "known_error": "In our tests on 74 crystals, 83 quadrupole couplings of various elements lay typically 10% from the measured ones, and within 25% four times in five, though small ones can be far off."}, "notes": ["The gradients are for atoms at rest. Vzz is the tensor's principal value of largest size. A coupling is the size of eQVzz/h, for the isotope's tabulated quadrupole moment Q (Stone, IAEA, INDC(NDS)-0833, 2021). A site's number counts its element's sites in the structure's order.", "Spin–orbit coupling is left out, which can move the gradients at and beside Pa and W. In our tests it moved some heavy elements' by next to nothing, and Bi's in Bi₂Se₃ by over half.", "We haven't compared a gradient at W with measurement, so the known error doesn't cover it.", "The remaining notes are on the crystal's structure and ground state.", "Few compounds of Pa have been made, so a missing competing phase is likelier than usual."], "caution": "Some of these results are doubtful; see the notes after them.", "values": {"sites": {"Cs": {"Vzz_1e21_V_per_m2": -0.56, "asymmetry": 0.0, "isotope": "133Cs", "quadrupole_coupling_size_MHz": 0.046, "highest_NQR_line_MHz": 0.01}, "Pa": {"Vzz_1e21_V_per_m2": null}, "W": {"Vzz_1e21_V_per_m2": -11.3, "asymmetry": 0.86}, "O1": {"Vzz_1e21_V_per_m2": 2.81, "asymmetry": 0.85, "Vzz_axis": "at right angles to c", "isotope": "17O", "quadrupole_coupling_size_MHz": 1.74, "highest_NQR_line_MHz": 0.472}, "O2": {"Vzz_1e21_V_per_m2": 1.12, "asymmetry": 0.47, "Vzz_axis": "towards a neighbouring W", "isotope": "17O", "quadrupole_coupling_size_MHz": 0.696, "highest_NQR_line_MHz": 0.201}}}, "structure": {"cell": {"a": 7.352, "c": 18.983}, "sites": [["Cs", "6c", 0, 0, 0.3809], ["Pa", "3a", 0, 0, 0], ["W", "9d", 0.5, 0, 0.5], ["O", "18h", 0.1223, 0.8777, 0.1791], ["O", "18h", 0.1386, 0.8614, 0.9328]], "relaxed_in": "r²SCAN", "starting_structure": "a calculated one from the Alexandria database"}, "ground_state": {"method": "r²SCAN", "program": "dft", "energy_above_hull_meV_per_atom": 24, "magnetic_order": "none"}, "notes_on_the_results": {"notes": ["In 10²¹ V/m², Vzz comes out as −3.38 (asymmetry 0.00) at Pa. That isn't given as a value, since the f shell may be partly filled, and this calculation can't be relied on for which of its orbitals are filled.", "By Löwdin's projections, O1's p orbital along the axis of Vzz holds 1.59 electrons, and the two across it 1.65 each on average; O2's p orbital along the axis of Vzz holds 1.59 electrons, and the two across it 1.63 each on average. These counts move charge from anions to cations, so they compare only between sites with like neighbours, and to about 0.03 electron. In our tests an imbalance of under 0.2 electron followed the gradient poorly.", "At Cs and W, a coarser mesh of k-points may change the gradient by up to a quarter, or by 0.04 × 10²¹ V/m² where it is small.", "Where the asymmetry is near 1, Vzz's sign and axis say little.", "The remaining notes are on the crystal's structure and ground state.", "The ground state's Fermi level lies about 0.2 eV above a gap of about 2.5 eV, with 1 electron between them for every 18 atoms."]}, "run_times": {"this_property": ["r²SCAN single point with electric field gradients, 2 runs (18 atoms): 12 s (7×7×7 k-mesh) and 38 s (9×9×9 k-mesh) on 16 vCPUs (Intel Xeon).", "r²SCAN single point (18 atoms, 7×7×7 k-mesh, spin-polarised): 40 s on 16 vCPUs (Intel Xeon).", "Together these used 24 vCPU-minutes."]}}